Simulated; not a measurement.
{"material": "amorphous Si₇₂Mg₂₈ oxynitride with 41% N", "family": "silicate glasses and oxynitrides", "design": {"base": "Si", "second": "Mg", "second_percent": 28, "third": null, "third_percent": 0, "fourth": null, "fourth_percent": 0, "nitrogen": 41}, "nominal_atomic_percent": {"Mg": 11.54, "N": 24.11, "O": 34.69, "Si": 29.66}, "method": "One cell of this glass, which learned potentials quenched from the melt and DFT then relaxed. One cell's values scatter about the glass's. Springs kept the hot anions from pairing. So fast a quench leaves more disorder than a real glass has, and the composition may really crystallise or unmix. VASP then calculated the cells in r²SCAN+rVV10 at one k-point, without spin. A cell counts as relaxed if no force is over 0.15 eV/Å. A learned potential proposes how the ions follow a strain or a field, and directions in which it slides are pinned. That can leave one cell's modulus a fifth too high. The moduli are Voigt's averages, an upper bound. Neighbours are counted within 1.32 times the cation's usual distance to its three nearest anions, and their means are over the cations. The mean bond length averages each kind of bond's median. The formation energy is from the elements' crystals and molecules, whose runs had their own cutoff and k-meshes, with no correction. The electrons' responses are plain r²SCAN's. The spectrum is of independent electrons on a finer mesh, with the empty bands raised by HSE06's shift. Tauc's line is fitted where α is 30,000 to 200,000 per cm, and no gap is given where it ends well below the cells' lowest transitions. The index is at 633 nm, from ε∞ in a finite field, with that spectrum's dispersion.", "check_against_measurements": {"summary": "Against measurements on dense films and bulk glasses of oxides and oxynitrides, this method's mean error, and its root-mean-square error in a change, were: density 1% low and 5% (45 cases); Young's modulus 18% low and 21% (29 cases); index 1% high and 3% (34 cases); dielectric constant κ 3% low and 37% (76 cases); Tauc gap 13% low and 23% (31 cases, and 1 with no value). Over amorphous materials of all sorts, they were 1% high and 2% for 50 bond lengths, and 1% high and 13% for 53 coordination numbers. No formation energy or thermal conductivity was compared.", "properties": {"density": {"bar": "met", "least_change_taken_as_resolved": "12%"}, "Young's modulus": {"bar": "missed, with an error in a change of 21% (23% among films), against a bar of 11% and 64% for predicting no change", "least_change_taken_as_resolved": "26%"}, "refractive index": {"bar": "missed, with an error in a change of 4.1% among films, against a bar of 3.5% and 19% for predicting no change", "least_change_taken_as_resolved": "7%"}, "dielectric constant κ": {"bar": "missed, with an error in a change of 37% (45% among films), against a bar of 15% and 90% for predicting no change", "least_change_taken_as_resolved": "45%"}, "Tauc gap": {"bar": "missed, with an error in a change of 23%, against a bar of 9% and 39% for predicting no change", "least_change_taken_as_resolved": "26%"}, "mean bond length": {"bar": "missed, with an error in a change of 2.7% among films, against a bar of 2% and 22% for predicting no change", "least_change_taken_as_resolved": "4%"}, "mean coordination number": {"bar": "missed, with an error in a change of 13% (15% among films), against a bar of 10% and 69% for predicting no change", "least_change_taken_as_resolved": "17%"}}}, "atoms_in_the_cell": {"Mg": 12, "N": 24, "O": 34, "Si": 29}, "density_g_per_cm3": 2.878, "youngs_modulus_gpa": 152.031, "mean_coordination": 4.195, "mean_bond_length_angstrom": 1.811, "formation_energy_ev_per_atom": -2.168, "static_dielectric_constant": 8.21, "refractive_index": 1.768, "tauc_gap_ev": 5.329, "bulk_modulus_gpa": 98.676, "shear_modulus_gpa": 61.145, "electronic_dielectric_constant": 3.062, "hse06_gap_between_levels_at_gamma_ev": 4.571, "failures": [], "structure_from_the_learned_potential": {"cubic_cell_side_angstrom": 10.486, "positions_angstrom": {"Mg": [[6.239, 2.781, 1.333], [8.382, 7.13, 8.451], [3.394, 3.359, 3.38], [10.036, 10.042, 2.414], [8.648, 3.888, 0.084], [4.77, 7.216, 2.139], [8.785, 10.359, 5.404], [2.628, 6.576, 4.928], [1.222, 1.309, 4.385], [6.4, 10.084, 10.077], [0.273, 6.234, 10.424], [1.426, 7.622, 8.228]], "N": [[7.46, 6.91, 4.362], [6.674, 4.51, 0.348], [8.271, 9.747, 9.196], [10.069, 6.057, 4.117], [3.981, 9.864, 3.755], [3.141, 2.001, 5.091], [6.64, 1.35, 8.885], [2.82, 10.467, 0.248], [5.642, 3.853, 8.243], [9.505, 8.454, 5.465], [0.108, 3.177, 3.095], [8.923, 6.093, 6.779], [0.788, 10.391, 5.883], [5.43, 9.132, 8.489], [1.392, 8.167, 3.949], [6.784, 7.158, 1.624], [2.718, 4.261, 7.227], [0.579, 0.089, 8.86], [4.445, 2.378, 10.409], [3.925, 4.994, 9.913], [6.273, 6.509, 9.303], [5.785, 1.056, 4.146], [1.301, 2.226, 7.202], [5.487, 0.253, 1.331]], "O": [[7.898, 3.657, 6.881], [9.236, 8.201, 2.662], [0.003, 9.788, 0.544], [1.952, 8.033, 9.969], [1.671, 7.694, 6.371], [2.008, 4.786, 4.194], [3.989, 1.878, 7.776], [5.703, 3.138, 5.662], [3.838, 6.854, 8.085], [5.431, 3.499, 3.034], [7.834, 2.983, 4.081], [10.244, 3.932, 5.613], [1.512, 5.67, 8.828], [4.465, 7.979, 0.079], [10.105, 4.026, 8.211], [8.706, 6.098, 10.255], [10.129, 7.9, 9.005], [4.609, 6.666, 4.114], [8.295, 2.474, 1.575], [2.38, 3.826, 1.452], [7.131, 10.259, 6.677], [10.432, 4.27, 0.564], [4.487, 10.411, 6.301], [1.402, 10.481, 2.905], [6.808, 9.26, 3.213], [3.051, 8.353, 1.944], [5.71, 8.14, 5.986], [9.191, 1.013, 7.211], [5.996, 5.61, 6.217], [0.726, 1.737, 0.839], [3.4, 1.725, 2.299], [1.924, 3.174, 9.55], [9.268, 0.866, 3.632], [0.768, 6.73, 1.688]], "Si": [[5.558, 10.308, 2.976], [0.688, 8.72, 5.528], [1.245, 3.704, 8.133], [7.828, 0.469, 8.06], [0.17, 7.235, 3.027], [2.469, 9.301, 3.177], [3.097, 5.43, 8.443], [5.232, 2.237, 8.751], [0.789, 3.267, 1.451], [5.655, 9.475, 6.881], [3.021, 8.75, 0.337], [9.881, 9.432, 9.478], [3.181, 3.581, 0.009], [5.006, 7.642, 9.013], [5.632, 4.897, 9.551], [0.39, 4.546, 4.234], [6.219, 2.696, 4.194], [3.994, 1.038, 1.008], [6.359, 4.131, 6.745], [0.423, 0.784, 7.291], [9.292, 4.477, 6.837], [7.194, 6.178, 0.352], [2.933, 2.553, 6.716], [7.597, 7.833, 2.922], [8.966, 6.859, 5.283], [5.92, 6.803, 5.112], [8.959, 2.382, 3.059], [4.238, 0.686, 4.899], [1.169, 0.427, 10.454]]}}, "structure_relaxed_by_dft": {"cubic_cell_side_angstrom": 10.464, "positions_angstrom": {"Mg": [[6.23, 2.765, 1.318], [8.367, 7.107, 8.429], [3.385, 3.35, 3.38], [10.009, 10.018, 2.415], [8.636, 3.858, 0.047], [4.75, 7.16, 2.108], [8.754, 10.338, 5.403], [2.638, 6.555, 4.92], [1.217, 1.301, 4.377], [6.385, 10.063, 10.068], [0.277, 6.218, 10.404], [1.418, 7.589, 8.205]], "N": [[7.438, 6.883, 4.338], [6.676, 4.502, 0.343], [8.253, 9.739, 9.191], [10.045, 6.036, 4.109], [3.979, 9.851, 3.746], [3.126, 1.995, 5.08], [6.627, 1.363, 8.881], [2.818, 10.432, 0.245], [5.612, 3.856, 8.225], [9.483, 8.437, 5.454], [0.103, 3.176, 3.089], [8.903, 6.073, 6.763], [0.802, 10.373, 5.876], [5.42, 9.119, 8.473], [1.395, 8.139, 3.941], [6.768, 7.161, 1.606], [2.716, 4.255, 7.208], [0.577, 0.093, 8.846], [4.437, 2.382, 10.392], [3.914, 5.004, 9.908], [6.27, 6.499, 9.274], [5.781, 1.065, 4.14], [1.292, 2.239, 7.2], [5.48, 0.262, 1.333]], "O": [[7.868, 3.637, 6.864], [9.228, 8.172, 2.652], [0.002, 9.761, 0.549], [1.943, 7.987, 9.952], [1.664, 7.665, 6.354], [2.01, 4.77, 4.195], [3.973, 1.872, 7.763], [5.674, 3.141, 5.642], [3.83, 6.845, 8.061], [5.412, 3.501, 3.012], [7.821, 3.007, 4.064], [10.219, 3.907, 5.606], [1.496, 5.632, 8.796], [4.46, 7.948, 0.077], [10.061, 4.005, 8.212], [8.706, 6.104, 10.229], [10.105, 7.888, 8.963], [4.595, 6.647, 4.091], [8.282, 2.452, 1.56], [2.376, 3.848, 1.47], [7.115, 10.247, 6.671], [10.406, 4.266, 0.56], [4.473, 10.393, 6.29], [1.393, 10.451, 2.907], [6.835, 9.262, 3.204], [3.059, 8.328, 1.941], [5.7, 8.131, 5.961], [9.178, 1.008, 7.198], [5.975, 5.61, 6.213], [0.724, 1.731, 0.849], [3.369, 1.733, 2.287], [1.919, 3.171, 9.55], [9.244, 0.868, 3.636], [0.794, 6.692, 1.688]], "Si": [[5.563, 10.29, 2.975], [0.688, 8.703, 5.516], [1.239, 3.723, 8.133], [7.811, 0.481, 8.056], [0.183, 7.205, 3.02], [2.472, 9.276, 3.176], [3.102, 5.416, 8.421], [5.212, 2.239, 8.739], [0.79, 3.267, 1.45], [5.642, 9.459, 6.865], [3.014, 8.717, 0.336], [9.86, 9.414, 9.459], [3.179, 3.586, 0.027], [5.002, 7.627, 8.987], [5.622, 4.892, 9.537], [0.391, 4.532, 4.232], [6.207, 2.706, 4.176], [3.982, 1.037, 1.011], [6.33, 4.125, 6.731], [0.43, 0.791, 7.278], [9.263, 4.454, 6.826], [7.193, 6.17, 0.347], [2.919, 2.55, 6.702], [7.586, 7.817, 2.908], [8.942, 6.842, 5.268], [5.905, 6.788, 5.092], [8.941, 2.38, 3.05], [4.231, 0.69, 4.888], [1.172, 0.425, 10.436]]}}, "run_times": ["melt and quench on the learned potential PET-MAD-S 1.6 (with VASP's single points, to correct its pressure), 6 runs (99 to 100 atoms): 3,781 to 4,730 s each on 4 vCPUs (AMD EPYC, Intel Xeon).", "r²SCAN+rVV10 relaxation in VASP, 6 runs (99 to 100 atoms): 192 to 277 s each on 16 vCPUs (AMD EPYC, Intel Xeon).", "r²SCAN response to a field in VASP, 4 runs (99 to 100 atoms): 382 to 1,241 s each on 16 vCPUs (AMD EPYC, Intel Xeon).", "r²SCAN+rVV10 force constants in VASP, 4 runs (99 to 100 atoms): 522 to 583 s each on 16 vCPUs (AMD EPYC).", "r²SCAN+rVV10 elastic constants in VASP, 6 runs (99 to 100 atoms): 521 to 1,334 s each on 16 vCPUs (AMD EPYC).", "HSE06 levels in VASP, 4 runs (99 to 100 atoms): 76 to 170 s each on 16 vCPUs (AMD EPYC, Intel Xeon).", "r²SCAN optical spectrum in VASP, 4 runs (99 to 100 atoms): 267 to 657 s each on 16 vCPUs (AMD EPYC, Intel Xeon)."]}